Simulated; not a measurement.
{"formula": "Ca2TiO4", "space_group": "I4/mmm", "property": "point defect", "of": {"defect": "O vacancy", "site": ["O", "4e", 0, 0, 0.1657]}, "method": {"name": "r²SCAN supercell at one k-point, searched from several starting structures in PBEsol, corrected for its size, and set against HSE06's band edges", "program": "VASP 6.6.1, with our DFT code for the band edges and the permittivity, and pydefect 0.10.1 for the correction", "known_error": "Seven anion vacancies' levels were 0.6 eV from measured ones on average; formation energies were 0.5 eV off for Schottky and Frenkel pairs, nearly all in halides, and a like calculation of neutral oxygen vacancies was 0.8 eV off."}, "notes": ["The remaining notes are on the crystal's structure and ground state.", "The gap in r²SCAN is typically 20 to 30% too narrow, by our tests."], "caution": "Some of these results are doubtful; see the notes after them.", "structure": {"cell": {"a": 3.817, "c": 11.887}, "sites": [["Ca", "4e", 0, 0, 0.3538], ["Ti", "2a", 0, 0, 0], ["O", "4c", 0, 0.5, 0], ["O", "4e", 0, 0, 0.1657]], "relaxed_in": "r²SCAN", "starting_structure": "a calculated one from the Materials Project"}, "values": {"stable_charges": null, "transition_levels": null, "formation_energy_with_fermi_level_at_valence_band_top_eV": null, "formation_energy_with_fermi_level_in_mid_gap_eV": null}, "ground_state": {"method": "r²SCAN", "program": "our DFT code", "energy_above_hull_meV_per_atom": 43, "magnetic_order": "none"}, "notes_on_the_results": {"notes": ["Charges from +2 to 0 were calculated, in a supercell of 63 atoms whose images lie 10.0 Å apart. There, at one mean-value k-point, away from Γ, VASP relaxed seven defect structures with PBEsol, and then, with r²SCAN, the best at each charge that the defect held. A relaxation stops, often at its first step in the second functional, once it is predicted to gain under 4 meV more in the first or 8 meV in the second, and that gain is counted. One that runs out of steps may have up to 50 meV left. The size correction (after Kumagai and Oba) uses a static permittivity of 21 to over 200 by axis. Of two sites it is on the one that is lowest at a charge of +2, by 0.83 eV in PBEsol. Its other charges were started only there, and on another site its levels may differ.", "The band edges are HSE06's, by our DFT code, 3.4 eV apart. Aligned by the mean electrostatic potential, HSE06's valence-band top lies 0.66 eV below r²SCAN's, and its conduction-band bottom 0.43 eV above r²SCAN's, whose gap is 2.35 eV with the supercell's settings. Unless it is said below, a deep level stays put while those edges move, so its depth changes by that edge's shift.", "The defect's levels aren't settled, since the perfect crystal itself gains by the distortion that the defect sets off.", "What follows is what came out all the same, and none of it is settled. Started from the distortion around one of the defect's states, the perfect supercell falls by 0.18 eV in PBEsol, and each state's energy may hold a gain of that kind. As the Fermi level rises through the gap, the defect's charge goes from +2 to +1, then 0. (+2/+1) is shallow: no deeper state of its electron was found, and a hydrogen-like model with a calculated band mass of 0.63 free-electron masses binds it by under 0.01 eV. (+1/0) is shallow: no deeper state of its electron was found, and a hydrogen-like model with a calculated band mass of 0.63 free-electron masses binds it by under 0.01 eV.", "At a charge of +2, its nearest Ti (at first 1.97 Å away) moves about 0.05 Å outwards, and its nearest Ca (at first 2.24 Å away) moves about 0.15 Å outwards.", "Formation energy, not settled: −3.72 eV with the Fermi level in mid-gap (−7.16 eV at the valence-band top and −0.29 eV at the conduction-band bottom), under the conditions of growth that favour the defect most, with a chemical potential, counted from the element at 0 K, of −5.19 eV for O, in equilibrium with solid CaO from the Materials Project, solid CaTiO₃ from the Materials Project and solid TiO from the Materials Project. Under the conditions that favour it least, it costs 4.09 eV more. Where the energy is below zero, the defect would form until it had moved the Fermi level. These energies put the crystal 39 meV per atom above its competing phases of other formulas, so it is taken as level with them, which narrows the chemical potentials' range or fixes them.", "No run was made at a negative charge, since the search stops where PBEsol shows no level of the defect's own for more electrons, so such a state isn't ruled out.", "The remaining notes are on the crystal's structure and ground state.", "The crystal lies 43 meV per atom above another structure of this formula, one built by analogy with a form of Ca₂GeO₄, in space group Pnma."]}, "run_times": {"this_property": ["Our DFT code, r²SCAN single point (7 atoms, 100 k-points): 5 s on 4 vCPUs (AMD EPYC).", "Our DFT code, HSE06 single point with band energies (7 atoms, 147 k-points, bands at 2 k-points): 22 s on 16 vCPUs (AMD EPYC).", "Our DFT code, r²SCAN single point with band energies (7 atoms, 243 k-points, bands at 4 k-points): 7 s on 4 vCPUs (AMD EPYC).", "Our DFT code, r²SCAN DFPT Γ-point phonons, permittivity and Born charges with their ground state (7 atoms, 200 k-points, further k-points of its own for the field's response): 13 s on 16 vCPUs (AMD EPYC).", "pydefect, finite-size charge corrections, 5 runs: 2 s each on 4 vCPUs, summing to 10 s.", "Its runs, timed or not, include those on the perfect crystal, and any on an element, but not those behind its hull of competing phases."]}}